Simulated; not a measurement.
{"formula": "Hf", "space_group": "Fmm2", "property": "magnetic ground state among collinear orders", "method": {"name": "r²SCAN", "program": "dft", "known_error": "On metals with no moment on V to Ni or in an f shell in our tests, it told rightly whether a magnet has a net moment or is an antiferromagnet in 4 of 7, gave moments to 7 of 18 that have no magnetic order, and made weak magnets' moments several times too large. Its competing phases and elements may have used any of our builds. Put on one zero, their energies agreed within 0.13 meV per atom in nine of ten, but about one magnetic run in fifty ended in another state."}, "notes": ["The moments are spins alone, and a site's is that within a sphere whose radius is about 0.4 of its atom's shortest bond.", "A label such as Hf2 counts that element's sites, in the structure's order.", "The values with spin–orbit coupling rest on a further run, with no atom moved and the spins started along c. All the others leave it out.", "The polarisation is averaged over about 0.1 eV."], "caution": "Some of these results are doubtful; see the notes after them.", "structure": {"cell": {"a": 3.203, "b": 15.36, "c": 5.473}, "sites": [["Hf", "4a", 0, 0, 0], ["Hf", "8c", 0, 0.1633, 0.3389]], "relaxed_in": "r²SCAN", "starting_structure": "a calculated one from the Alexandria database"}, "values": {"magnetic_order": "ferromagnetic", "kind_of_order_is_decided_in_this_method": false, "net_moment_μB_per_formula_unit": 0.14, "magnetisation_T": 0.074, "site_moments_μB": {"Hf2": 0.13}, "spin_polarisation_at_fermi_level_percent": 9, "with_spin_orbit": {"net_spin_moment_μB_per_formula_unit": 0.15}, "without_it_on_the_same_k_points": {"net_spin_moment_μB_per_formula_unit": 0.15}, "list_of_orders": [{"order": "parallel spins", "energy_meV_per_magnetic_atom": 0}, {"order": "no moments", "energy_meV_per_magnetic_atom": 0.6}]}, "ground_state": {"method": "r²SCAN", "program": "dft", "energy_above_hull_meV_per_atom": 86}, "notes_on_the_results": {"notes": ["By their coarse meshes of k-points, the list's energies can be several meV off.", "Another structure of this formula, a measured one (COD 1539076) in space group P6_3/mmc, lies 86 meV per atom below the crystal.", "The magnetic order is undecided, since the lowest states are too close to rank with confidence. The values are for one of them. DFT often gives a metal weak moments that the real one lacks, so this one's may not be real.", "This is the lowest state found from six collinear starts. The list's distances and energies, per magnetic atom, are from rougher runs with fewer k-points, on the structure relaxed from parallel spins. With the two compared states relaxed and with the full k-points, the best other state lies 1.3 meV per magnetic atom higher. The atoms that count as magnetic here are 2/3 of the Hf."]}}